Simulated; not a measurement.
{"formula": "Fr2Ti2O5", "space_group": "C2/m", "property": "phonon spectrum", "method": {"name": "harmonic phonons by finite displacements in r²SCAN+U", "program": "The DFT code for the forces and phonopy 4.13 for the interpolation, with our own scripts for the force constants and sums", "known_error": "In our tests of r²SCAN on insulators without moments, the highest optical frequency at Γ, without any longitudinal shift, was typically 1.3% from the measured one (91 crystals) and the entropy at 298 K 1.2% (62), with nine in ten within about 6 and 4%, but one soft polar mode was 30% too low."}, "notes": ["The force constants are from frozen waves at 6 distinct wavevectors, on a superlattice that is at least 7 Å across.", "The LO–TO splitting is from Born charges and ε∞ found by perturbation theory with r²SCAN+U.", "The optical frequencies at Γ are without the shift of the longitudinal modes.", "On a superlattice under 10 Å across the displacements may be off by 5% or more, since it has few of the long waves on which they rest.", "The sums over the modes are given whether or not the crystal survives to each temperature, and leave out anharmonicity and thermal expansion.", "An instability between the calculated wavevectors could be missed, as could a weak one to a uniform strain.", "The Debye temperature is that of a Debye spectrum with the same mean frequency, and can lie far from the usual one, which rests on the sound waves.", "The dispersion's lines are in the reciprocal axes of the conventional cell, and run from Γ up to the wave that doubles the primitive cell. A point with * is interpolated, which is least sure for the lowest branches, and can make a real mode imaginary. At ζ = 0 the longitudinal modes have their shift for that direction. On a superlattice under 10 Å across, a low mode with * can be off by half or more, as one was in our test of HfVGe.", "Wavevectors q are in the reciprocal axes of the conventional cell.", "The vibrations are calculated without spin–orbit coupling, which can shift them with such heavy atoms.", "The remaining notes are on the crystal's structure and ground state.", "Nearly all the compounds of Fr from which the hull is built are copies of like elements' compounds, so a missing competing phase is likelier than usual.", "In our tests on oxides, the gap in r²SCAN with a U missed measured ones by 0.5 eV on average, and was about as often too wide as too narrow."], "structure": {"cell": {"a": 11.459, "b": 3.878, "c": 7.748, "beta": 101.7}, "sites": [["Fr", "4i", 0.394, 0, 0.652], ["Ti", "4i", 0.1463, 0, 0.9212], ["O", "2a", 0, 0, 0], ["O", "4i", 0.1169, 0, 0.6947], ["O", "4i", 0.3211, 0, 0.0194]], "relaxed_in": "r²SCAN+U (U = 1.4 eV on Ti)", "starting_structure": "a guess, made by putting other elements into another crystal's structure, with its cell estimated from like compounds, by learned potentials and a fit to DFT's volumes"}, "values": {"has_imaginary_modes": false, "highest_frequency_cm-1": 901, "optical_frequencies_at_gamma_cm-1": [38, 59, 70, 78, 83, 96, 132, 174, 191, 205, 242, 266, 281, 301, 303, 388, 419, 453, 468, 524, 605, 711, 822, 877], "highest_longitudinal_frequency_at_gamma_cm-1": 901, "frequencies_at_zone_boundary_cm-1": {"q = (0, 0, 1/2)": [27, 36, 42, 45, 55, 65, 66, 97, 111, 139, 174, 197, 202, 241, 266, 282, 296, 302, 386, 419, 454, 468, 524, 605, 734, 887, 892], "q = (1, 0, 1/2)": [32, 37, 38, 38, 60, 80, 102, 105, 108, 170, 184, 235, 235, 253, 256, 271, 283, 285, 390, 407, 438, 520, 607, 607, 737, 840, 887], "q = (1, 0, 0)": [33, 38, 40, 44, 64, 75, 101, 105, 118, 170, 178, 224, 231, 253, 258, 267, 282, 284, 407, 407, 441, 520, 607, 634, 721, 838, 878], "q = (1/2, 1/2, 1/2)": [39, 44, 47, 73, 75, 77, 101, 129, 134, 171, 204, 228, 248, 253, 307, 334, 338, 346, 351, 396, 495, 502, 561, 671, 735, 833, 839], "q = (1/2, 1/2, 0)": [42, 43, 49, 71, 73, 79, 108, 135, 139, 172, 211, 235, 242, 250, 303, 332, 334, 343, 352, 394, 498, 503, 562, 672, 729, 835, 841]}, "dispersion_cm-1": {"(ζ, 0, 0)": {"ζ = 0": [0, 0, 0, 38, 59, 70, 78, 86, 106, 137, 174, 191, 205, 242, 266, 281, 301, 303, 391, 419, 453, 524, 605, 623, 742, 842, 877], "ζ = 1/2*": [31, 32, 35, 45, 54, 72, 87, 94, 132, 154, 173, 191, 217, 246, 263, 269, 281, 326, 384, 413, 451, 522, 606, 629, 732, 840, 879], "ζ = 1": [33, 38, 40, 44, 64, 75, 101, 105, 118, 170, 178, 224, 231, 253, 258, 267, 282, 284, 407, 407, 441, 520, 607, 634, 721, 838, 878]}, "(0, ζ, 0)": {"ζ = 0": [0, 0, 0, 38, 59, 78, 78, 83, 96, 132, 174, 191, 205, 243, 266, 301, 303, 326, 388, 453, 468, 524, 605, 628, 711, 822, 877], "ζ = 1/2*": [41, 42, 48, 74, 74, 79, 108, 130, 144, 189, 204, 223, 235, 250, 309, 325, 336, 347, 349, 405, 474, 525, 560, 670, 729, 835, 841], "ζ = 1": [33, 38, 40, 44, 64, 75, 101, 105, 118, 170, 178, 224, 231, 253, 258, 267, 282, 284, 407, 407, 441, 520, 607, 634, 721, 838, 878]}, "(0, 0, ζ)": {"ζ = 0": [0, 0, 0, 38, 59, 70, 78, 92, 122, 133, 174, 191, 205, 242, 266, 281, 301, 304, 388, 419, 453, 468, 524, 605, 734, 877, 901], "ζ = 1/4*": [18, 25, 32, 37, 58, 68, 72, 95, 117, 136, 174, 194, 203, 242, 266, 282, 300, 302, 387, 419, 453, 468, 524, 605, 734, 880, 898], "ζ = 1/2": [27, 36, 42, 45, 55, 65, 66, 97, 111, 139, 174, 197, 202, 241, 266, 282, 296, 302, 386, 419, 454, 468, 524, 605, 734, 887, 892]}}, "density_of_states": {"bin_width_cm-1": 50, "percent_of_modes": [11, 13, 10, 6, 11, 8, 9, 4, 4, 3, 4, 3, 2, 2, 4, 0, 4, 3]}, "mean_frequency_cm-1": 310, "mean_frequency_by_element_cm-1": {"Fr": 56, "Ti": 351, "O": 395}, "debye_temperature_of_the_mean_frequency_K": 594, "widest_gap_cm-1": 34, "branch_groups": [{"branches": 24, "range_cm-1": [0, 678], "kinetic_energy_percent": {"O": 53, "Fr": 25, "Ti": 22}}, {"branches": 1, "range_cm-1": [711, 788], "kinetic_energy_percent": {"O": 82, "Ti": 18}}, {"branches": 2, "range_cm-1": [822, 901], "kinetic_energy_percent": {"O": 77, "Ti": 23}}], "zero_point_energy_meV_per_atom": 57.6, "vibrational_free_energy_meV_per_atom": {"50 K": 57, "100 K": 53, "200 K": 37, "298 K": 13, "600 K": -99, "1000 K": -304}, "vibrational_entropy_J_per_K_mol_atoms": {"50 K": 4.5, "100 K": 10.4, "200 K": 20.0, "298 K": 27.4, "600 K": 42.7, "1000 K": 54.9}, "isochoric_heat_capacity_J_per_K_mol_atoms": {"50 K": 6.2, "100 K": 11.0, "200 K": 16.9, "298 K": 19.9, "600 K": 23.3, "1000 K": 24.3}, "isochoric_specific_heat_at_298_K_J_per_g_K": 0.289, "mean_on_site_force_constant_N_per_m": {"Fr": 49, "Ti": 473, "O": 198}, "rms_displacement_along_one_axis_at_298_K_Å": {"Fr": 0.12, "Ti": 0.077, "O": 0.109}, "rms_displacement_along_one_axis_at_0_K_Å": {"Fr": 0.039, "Ti": 0.039, "O": 0.064}, "rms_displacement_by_axis_at_298_K_Å": {"Fr": {"a": 0.115, "b": 0.115, "c": 0.125}, "Ti": {"a": 0.066, "b": 0.074, "c": 0.089}, "O": {"a": 0.102, "b": 0.102, "c": 0.12}}}, "ground_state": {"method": "r²SCAN+U", "program": "dft", "energy_above_hull_meV_per_atom": 0, "magnetic_order": "none"}, "notes_on_the_results": {"notes": ["The zone's boundary is listed only where a wave doubles the cell. The softest mode there has 80% of its kinetic energy on Fr and 11% on Ti, and moves the atoms mostly along b. Fr moves furthest."]}, "run_times": {"this_property": ["r²SCAN+U single point, 86 runs: from 18 s (9 atoms, 72 k-points) to 2.2 min (18 atoms, 36 k-points) on 4 vCPUs (Intel Xeon), summing to 1.9 h.", "r²SCAN+U DFPT permittivity and Born charges with their ground state (9 atoms, 60 k-points, 80-point k-mesh for the field's response in a reduced basis, 192-point k-mesh for the sum of the electric susceptibility): 99 s on 16 vCPUs (Intel Xeon).", "phonopy, phonon spectrum and thermal properties from given force constants (9 atoms): 4 s on 4 vCPUs (AMD EPYC).", "phonopy, phonon density of states from given force constants (9 atoms): 2 s on 4 vCPUs (AMD EPYC).", "phonopy, phonon dispersion from given force constants (9 atoms): 1 s on 4 vCPUs (AMD EPYC).", "Together these used 8.2 vCPU-hours."]}}